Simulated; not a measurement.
{"material": "β-AlGaO₃/β-Al₀.₇₅Ga₁.₂₅O₃ on β-Al₀.₇₅Ga₁.₂₅O₃(−201)", "family": "junctions of β-Ga₂O₃'s alloys", "design": {"substrate": "beta-Al0.75Ga1.25O3", "face": "-201", "first": "beta-AlGaO3", "second": "beta-Al0.75Ga1.25O3"}, "junction": "β-AlGaO₃/β-Al₀.₇₅Ga₁.₂₅O₃ on β-Al₀.₇₅Ga₁.₂₅O₃(−201)", "structure": "β-gallia", "substrate": "β-Al₀.₇₅Ga₁.₂₅O₃", "face": "(−201)", "method": {"program": "dft", "version": "0.2.0 for most permittivities and relaxations of superlattices", "settings": "PAW at 520 eV. Each layer is relaxed in r²SCAN as a strained bulk crystal. Its band edges are those of a dielectric-dependent hybrid, which is PBE0 with its share of exact exchange set once to the inverse of the layer's electronic permittivity in r²SCAN. r²SCAN adds the shifts from a finer k-mesh and from spin–orbit coupling. The potentials at the atoms of an r²SCAN superlattice line up the two layers, whose middles are held while the interfaces relax, and the barriers are the mean of its two interfaces'."}, "check_against_measurements": {"summary": "The barrier for electrons was compared with 10 measured junctions of β-(Al,Ga)₂O₃ on β-Ga₂O₃ (Bhuiyan et al., 2020, 2021 and 2023; Wakabayashi et al., 2018), each a valence offset from photoemission plus measured gaps, with up to 52% Al, which was rounded to eighths. Its mean error was 0.07 eV in a value and 0.12 eV in a change between two junctions, but nine of the ten come from one laboratory and are uncertain by 0.15 to 0.2 eV, and four are on (100), which isn't offered here since its calculated value depends by up to 0.2 eV on where the alloy's cell is cut. The barrier for holes, on which the type of alignment rests, failed its check, and the face's effect, alloys with In or more Al, other substrates and the gaps are unchecked.", "properties": {"barrier for electrons": {"bar": "met", "least_change_taken_as_resolved": "0.2 eV"}}, "failed": {"barrier for holes": "an error in a change of 0.133 eV, against a bar of 0.06 and 0.125 for predicting no change"}}, "warnings": "An alloy is one small ordered cell, the interfaces are undoped, and the atoms don't vibrate. Whether a layer could be grown, or would relax its strain, separate or take another structure, is untested.", "definitions": "The barrier for electrons is the second layer's conduction edge less the first's, and that for holes is the first's valence edge less the second's. Of the four methods, the last is the result, and the only one that the check against measurements speaks of. The substrate only sets the lattice in the plane. Strain is positive under tension, against a lattice that in an alloy is interpolated linearly between calculated ones.", "barriers_from_the_first_layer_into_the_second_eV": {"r²SCAN": {"electrons": -0.242, "holes": -0.004}, "HSE06": {"electrons": -0.229, "holes": -0.012}, "dielectric-dependent hybrid": {"electrons": -0.262, "holes": -0.067}, "that hybrid with spin–orbit coupling": {"electrons": -0.262, "holes": -0.067}}, "calculated_alignment": "between straddling and staggered, as one barrier is under 0.1 eV", "layers": [{"material": "β-AlGaO₃", "is_an_ordered_model_of_an_alloy": true, "strains_along_the_cell_vectors_in_the_plane_percent": [0.47, 0.57], "principal_strains_in_the_plane_percent": [0.47, 0.57], "strain_along_the_growth_percent": -0.47, "mean_bonds_A": {"Al–O": 1.938, "Ga–O in tetrahedra": 1.845}, "electronic_permittivity_r2scan": 3.35, "share_of_exact_exchange": 0.298, "orbitals_of_the_edges_r2scan": {"valence": {"O 2p": 0.98, "Ga 4p": 0.008}, "conduction": {"O 2s": 0.309, "O 2p": 0.057, "Al 3s": 0.202, "Ga 4s": 0.425, "Ga 4p": 0.006}}, "gap_eV": {"r²SCAN": 3.906, "HSE06": 5.036, "dielectric-dependent hybrid": 6.275, "that hybrid with spin–orbit coupling": 6.275}, "structure_before_relaxing_A": {"symbols": ["O", "O", "O", "O", "O", "O", "O", "O", "O", "O", "O", "O", "Al", "Al", "Al", "Al", "Ga", "Ga", "Ga", "Ga"], "cell": [[14.530355, 0.0, 0.0], [0.0, 2.991, 0.0], [3.360468, 0.0, 4.599318]], "positions": [[3.242973, 0.0, 0.998052], [10.508151, 1.4955, 0.998052], [12.87215, 0.0, 1.01185], [5.606972, 1.4955, 1.01185], [8.09758, 0.0, 1.218819], [15.362758, 1.4955, 1.218819], [9.793243, 0.0, 3.380499], [2.528066, 1.4955, 3.380499], [5.018674, 0.0, 3.587468], [12.283851, 1.4955, 3.587468], [14.64785, 0.0, 3.601266], [7.382673, 1.4955, 3.601266], [4.960484, 0.0, 0.027596], [12.225661, 1.4955, 0.027596], [12.93034, 0.0, 4.571722], [5.665162, 1.4955, 4.571722], [14.516404, 0.0, 1.770737], [7.251226, 1.4955, 1.770737], [3.37442, 0.0, 2.82858], [10.639598, 1.4955, 2.82858]]}, "structure_after_relaxing_A": {"symbols": ["O", "O", "O", "O", "O", "O", "O", "O", "O", "O", "O", "O", "Al", "Al", "Al", "Al", "Ga", "Ga", "Ga", "Ga"], "cell": [[14.530355, 0.0, 0.0], [0.0, 2.991, 0.0], [3.405577, 0.0, 4.59195]], "positions": [[3.268785, 0.0, 0.972943], [10.533962, 1.4955, 0.972943], [12.864138, 0.0, 0.967835], [5.598961, 1.4955, 0.967835], [8.156316, 0.0, 1.17697], [15.421494, 1.4955, 1.17697], [9.779616, 0.0, 3.41498], [2.514439, 1.4955, 3.41498], [5.071794, 0.0, 3.624116], [12.336972, 1.4955, 3.624116], [14.667148, 0.0, 3.619007], [7.40197, 1.4955, 3.619007], [4.941636, 0.0, 0.011451], [12.206814, 1.4955, 0.011451], [12.994297, 0.0, 4.580499], [5.729119, 1.4955, 4.580499], [14.522323, 0.0, 1.752957], [7.257146, 1.4955, 1.752957], [3.413609, 0.0, 2.838993], [10.678787, 1.4955, 2.838993]]}}, {"material": "β-Al₀.₇₅Ga₁.₂₅O₃", "is_an_ordered_model_of_an_alloy": true, "strains_along_the_cell_vectors_in_the_plane_percent": [0.0, 0.0], "principal_strains_in_the_plane_percent": [-0.0, 0.0], "strain_along_the_growth_percent": -0.1, "mean_bonds_A": {"Al–O": 1.936, "Ga–O": 1.988, "Ga–O in tetrahedra": 1.843}, "electronic_permittivity_r2scan": 3.45, "share_of_exact_exchange": 0.29, "orbitals_of_the_edges_r2scan": {"valence": {"O 2p": 0.985, "Ga 4p": 0.005}, "conduction": {"O 2s": 0.309, "O 2p": 0.052, "Al 3s": 0.131, "Ga 4s": 0.496, "Ga 4p": 0.011}}, "gap_eV": {"r²SCAN": 3.66, "HSE06": 4.795, "dielectric-dependent hybrid": 5.946, "that hybrid with spin–orbit coupling": 5.946}, "structure_before_relaxing_A": {"symbols": ["O", "O", "O", "O", "O", "O", "O", "O", "O", "O", "O", "O", "Al", "Al", "Al", "Ga", "Ga", "Ga", "Ga", "Ga"], "cell": [[14.530355, 0.0, 0.0], [0.0, 2.991, 0.0], [3.385299, 0.0, 4.632968]], "positions": [[3.248361, 0.0, 1.005354], [10.513539, 1.4955, 1.005354], [12.877612, 0.0, 1.019253], [5.612435, 1.4955, 1.019253], [8.104161, 0.0, 1.227737], [15.369338, 1.4955, 1.227737], [9.811494, 0.0, 3.405232], [2.546316, 1.4955, 3.405232], [5.038042, 0.0, 3.613715], [12.30322, 1.4955, 3.613715], [14.667293, 0.0, 3.627614], [7.402115, 1.4955, 3.627614], [4.960633, 0.0, 0.027798], [12.22581, 1.4955, 0.027798], [12.955022, 0.0, 4.60517], [5.689844, 1.4955, 4.60517], [14.525964, 0.0, 1.783693], [7.260786, 1.4955, 1.783693], [3.389691, 0.0, 2.849275], [10.654869, 1.4955, 2.849275]]}, "structure_after_relaxing_A": {"symbols": ["O", "O", "O", "O", "O", "O", "O", "O", "O", "O", "O", "O", "Al", "Al", "Al", "Ga", "Ga", "Ga", "Ga", "Ga"], "cell": [[14.530355, 0.0, 0.0], [0.0, 2.991, 0.0], [3.400521, 0.0, 4.628432]], "positions": [[3.30967, 0.0, 0.994753], [10.526318, 1.4955, 0.982603], [12.834397, -0.0, 0.978918], [5.634833, 1.4955, 0.960119], [8.169045, 0.0, 1.182758], [15.360986, 1.4955, 1.227506], [9.8053, -0.0, 3.434029], [2.484956, 1.4955, 3.448202], [5.045554, 0.0, 3.590169], [12.34493, 1.4955, 3.650314], [14.651813, -0.0, 3.663766], [7.463234, 1.4955, 3.630323], [4.983233, 0.0, 0.006579], [12.187072, 1.4955, 0.017286], [12.986384, 0.0, 4.624654], [5.713188, 1.4955, 4.613588], [14.468438, -0.0, 1.803399], [7.278857, 1.4955, 1.768512], [3.368653, -0.0, 2.856913], [10.691898, 1.4955, 2.849924]]}}], "superlattice": {"thicknesses_A": {"β-Al₀.₇₅Ga₁.₂₅O₃": 13.9, "β-AlGaO₃": 13.8}, "atoms_held": [1, 4, 7, 10, 13, 16, 19, 22, 25, 28, 31, 34, 37, 40, 43, 46, 49, 52, 55, 58, 61, 64, 67, 70, 73, 76, 79, 82, 85, 88, 91, 94, 97, 100, 103, 106, 109, 112, 115, 118], "structure_before_relaxing_A": {"symbols": ["O", "O", "O", "O", "O", "O", "O", "O", "O", "O", "O", "O", "O", "O", "O", "O", "O", "O", "O", "O", "O", "O", "O", "O", "O", "O", "O", "O", "O", "O", "O", "O", "O", "O", "O", "O", "Al", "Al", "Al", "Al", "Al", "Al", "Al", "Al", "Al", "Ga", "Ga", "Ga", "Ga", "Ga", "Ga", "Ga", "Ga", "Ga", "Ga", "Ga", "Ga", "Ga", "Ga", "Ga", "O", "O", "O", "O", "O", "O", "O", "O", "O", "O", "O", "O", "O", "O", "O", "O", "O", "O", "O", "O", "O", "O", "O", "O", "O", "O", "O", "O", "O", "O", "O", "O", "O", "O", "O", "O", "Al", "Al", "Al", "Al", "Al", "Al", "Al", "Al", "Al", "Al", "Al", "Al", "Ga", "Ga", "Ga", "Ga", "Ga", "Ga", "Ga", "Ga", "Ga", "Ga", "Ga", "Ga"], "cell": [[14.530355, 0.0, 0.0], [0.0, 2.991, 0.0], [5.887939, 0.0, 27.661146]], "positions": [[3.30967, 0.0, 0.994753], [6.710191, 0.0, 5.623185], [10.110712, 0.0, 10.251617], [10.526318, 1.4955, 0.982603], [13.926839, 1.4955, 5.611035], [2.797005, 1.4955, 10.239467], [12.834397, 0.0, 0.978918], [1.704563, 0.0, 5.60735], [5.105084, 0.0, 10.235782], [5.634833, 1.4955, 0.960119], [9.035354, 1.4955, 5.588551], [12.435875, 1.4955, 10.216983], [8.169045, 0.0, 1.182758], [11.569566, 0.0, 5.81119], [14.970087, 0.0, 10.439622], [0.830631, 1.4955, 1.227506], [4.231152, 1.4955, 5.855938], [7.631673, 1.4955, 10.48437], [9.8053, 0.0, 3.434029], [13.205821, 0.0, 8.062461], [16.606342, 0.0, 12.690893], [2.484956, 1.4955, 3.448202], [5.885477, 1.4955, 8.076634], [9.285998, 1.4955, 12.705066], [5.045554, 0.0, 3.590169], [8.446075, 0.0, 8.218601], [11.846596, 0.0, 12.847033], [12.34493, 1.4955, 3.650314], [15.745451, 1.4955, 8.278746], [4.615617, 1.4955, 12.907178], [14.651813, 0.0, 3.663766], [3.521979, 0.0, 8.292198], [6.9225, 0.0, 12.92063], [7.463234, 1.4955, 3.630323], [10.863755, 1.4955, 8.258755], [14.264276, 1.4955, 12.887187], [4.983233, 0.0, 0.006579], [8.383754, 0.0, 4.635011], [11.784275, 0.0, 9.263443], [12.187072, 1.4955, 0.017286], [1.057238, 1.4955, 4.645718], [4.457759, 1.4955, 9.27415], [12.986384, 0.0, 4.624654], [16.386905, 0.0, 9.253086], [5.257071, 0.0, 13.881518], [5.713188, 1.4955, 4.613588], [9.113709, 1.4955, 9.24202], [12.51423, 1.4955, 13.870452], [14.468438, 0.0, 1.803399], [3.338604, 0.0, 6.431831], [6.739125, 0.0, 11.060263], [7.278857, 1.4955, 1.768512], [10.679378, 1.4955, 6.396944], [14.079899, 1.4955, 11.025376], [3.368653, 0.0, 2.856913], [6.769174, 0.0, 7.485345], [10.169695, 0.0, 12.113777], [10.691898, 1.4955, 2.849924], [14.092419, 1.4955, 7.478356], [2.962585, 1.4955, 12.106788], [13.470348, 0.0, 14.858239], [16.875925, 0.0, 19.450189], [5.751147, 0.0, 24.042139], [6.20517, 1.4955, 14.858239], [9.610747, 1.4955, 19.450189], [13.016324, 1.4955, 24.042139], [8.535346, 0.0, 14.853131], [11.940923, 0.0, 19.445081], [15.3465, 0.0, 24.037031], [15.800524, 1.4955, 14.853131], [4.675746, 1.4955, 19.445081], [8.081323, 1.4955, 24.037031], [3.827524, 0.0, 15.062266], [7.233101, 0.0, 19.654216], [10.638678, 0.0, 24.246166], [11.092702, 1.4955, 15.062266], [14.498279, 1.4955, 19.654216], [17.903856, 1.4955, 24.246166], [5.450824, 0.0, 17.300276], [8.856401, 0.0, 21.892226], [12.261978, 0.0, 26.484176], [12.716002, 1.4955, 17.300276], [16.121579, 1.4955, 21.892226], [19.527156, 1.4955, 26.484176], [15.273357, 0.0, 17.509412], [18.678934, 0.0, 22.101362], [7.554156, 0.0, 26.693312], [8.00818, 1.4955, 17.509412], [11.413757, 1.4955, 22.101362], [14.819334, 1.4955, 26.693312], [10.338356, 0.0, 17.504303], [13.743933, 0.0, 22.096253], [17.14951, 0.0, 26.688203], [17.603533, 1.4955, 17.504303], [6.478755, 1.4955, 22.096253], [9.884332, 1.4955, 26.688203], [15.143199, 0.0, 13.896747], [4.018421, 0.0, 18.488697], [7.423998, 0.0, 23.080647], [7.878022, 1.4955, 13.896747], [11.283599, 1.4955, 18.488697], [14.689176, 1.4955, 23.080647], [8.665505, 0.0, 18.465795], [12.071082, 0.0, 23.057745], [15.476659, 0.0, 27.649695], [15.930682, 1.4955, 18.465795], [19.336259, 1.4955, 23.057745], [8.211481, 1.4955, 27.649695], [10.193531, 0.0, 15.638253], [13.599108, 0.0, 20.230203], [17.004685, 0.0, 24.822153], [17.458709, 1.4955, 15.638253], [6.333931, 1.4955, 20.230203], [9.739508, 1.4955, 24.822153], [13.615172, 0.0, 16.724289], [17.020749, 0.0, 21.316239], [5.895971, 0.0, 25.908189], [6.349995, 1.4955, 16.724289], [9.755572, 1.4955, 21.316239], [13.161149, 1.4955, 25.908189]]}, "structure_after_relaxing_A": {"symbols": ["O", "O", "O", "O", "O", "O", "O", "O", "O", "O", "O", "O", "O", "O", "O", "O", "O", "O", "O", "O", "O", "O", "O", "O", "O", "O", "O", "O", "O", "O", "O", "O", "O", "O", "O", "O", "Al", "Al", "Al", "Al", "Al", "Al", "Al", "Al", "Al", "Ga", "Ga", "Ga", "Ga", "Ga", "Ga", "Ga", "Ga", "Ga", "Ga", "Ga", "Ga", "Ga", "Ga", "Ga", "O", "O", "O", "O", "O", "O", "O", "O", "O", "O", "O", "O", "O", "O", "O", "O", "O", "O", "O", "O", "O", "O", "O", "O", "O", "O", "O", "O", "O", "O", "O", "O", "O", "O", "O", "O", "Al", "Al", "Al", "Al", "Al", "Al", "Al", "Al", "Al", "Al", "Al", "Al", "Ga", "Ga", "Ga", "Ga", "Ga", "Ga", "Ga", "Ga", "Ga", "Ga", "Ga", "Ga"], "cell": [[14.530355, 0.0, 0.0], [0.0, 2.991, 0.0], [5.887939, 0.0, 27.661146]], "positions": [[3.259714, -0.0, 0.985082], [6.710191, 0.0, 5.623185], [10.109813, -0.0, 10.248929], [10.537977, 1.4955, 0.982137], [13.926839, 1.4955, 5.611035], [2.795947, 1.4955, 10.23665], [12.865003, 0.0, 0.980614], [1.704563, 0.0, 5.60735], [5.102263, -0.0, 10.234827], [5.60797, 1.4955, 0.975395], [9.035354, 1.4955, 5.588551], [12.433096, 1.4955, 10.213532], [8.160672, -0.0, 1.182027], [11.569566, 0.0, 5.81119], [14.97022, -0.0, 10.435973], [0.888261, 1.4955, 1.201531], [4.231152, 1.4955, 5.855938], [7.630141, 1.4955, 10.480888], [9.802249, -0.0, 3.431021], [13.205821, 0.0, 8.062461], [16.608588, -0.0, 12.686802], [2.48746, 1.4955, 3.452356], [5.885477, 1.4955, 8.076634], [9.287543, 1.4955, 12.697273], [5.041096, -0.0, 3.586336], [8.446075, 0.0, 8.218601], [11.8552, -0.0, 12.835562], [12.34152, 1.4955, 3.653604], [15.745451, 1.4955, 8.278746], [4.613004, 1.4955, 12.903048], [14.656497, -0.0, 3.651509], [3.521979, 0.0, 8.292198], [6.919848, -0.0, 12.913806], [7.460008, 1.4955, 3.629537], [10.863755, 1.4955, 8.258755], [14.268602, 1.4955, 12.874775], [4.945663, 0.0, 0.026964], [8.383754, 0.0, 4.635011], [11.782197, -0.0, 9.259503], [12.207398, 1.4955, 0.021421], [1.057238, 1.4955, 4.645718], [4.45685, 1.4955, 9.270814], [12.986004, -0.0, 4.61796], [16.386905, 0.0, 9.253086], [5.254614, -0.0, 13.873938], [5.710606, 1.4955, 4.610834], [9.113709, 1.4955, 9.24202], [12.522678, 1.4955, 13.861942], [14.515727, -0.0, 1.781595], [3.338604, 0.0, 6.431831], [6.738076, -0.0, 11.053702], [7.267539, 1.4955, 1.767532], [10.679378, 1.4955, 6.396944], [14.077451, 1.4955, 11.01558], [3.363377, -0.0, 2.849444], [6.769174, 0.0, 7.485345], [10.175094, -0.0, 12.110005], [10.691418, 1.4955, 2.851144], [14.092419, 1.4955, 7.478356], [2.962131, 1.4955, 12.100572], [13.521513, 0.0, 14.86795], [16.875925, 0.0, 19.450189], [5.752089, 0.0, 24.044695], [6.193712, 1.4955, 14.858712], [9.610747, 1.4955, 19.450189], [13.017453, 1.4955, 24.044703], [8.5047, -0.0, 14.851098], [11.940923, 0.0, 19.445081], [15.349259, 0.0, 24.037994], [15.828615, 1.4955, 14.836761], [4.675746, 1.4955, 19.445081], [8.084025, 1.4955, 24.04066], [3.836357, 0.0, 15.063703], [7.233101, 0.0, 19.654216], [10.638148, 0.0, 24.24952], [11.034631, 1.4955, 15.087386], [14.498279, 1.4955, 19.654216], [17.904957, 1.4955, 24.249131], [5.453715, 0.0, 17.303109], [8.856401, 0.0, 21.892226], [12.26015, 0.0, 26.487494], [12.713363, 1.4955, 17.295789], [16.121579, 1.4955, 21.892226], [19.525166, 1.4955, 26.491321], [15.277563, 0.0, 17.512977], [18.678934, 0.0, 22.101362], [7.545082, 0.0, 26.705532], [8.011228, 1.4955, 17.506494], [11.413757, 1.4955, 22.101362], [14.821635, 1.4955, 26.697767], [10.333447, 0.0, 17.516238], [13.743933, 0.0, 22.096253], [17.151777, 0.0, 26.694821], [17.606451, 1.4955, 17.505243], [6.478755, 1.4955, 22.096253], [9.879989, 1.4955, 26.700415], [15.181433, -0.0, 13.876031], [4.018421, 0.0, 18.488697], [7.426187, 0.0, 23.084566], [7.85733, 1.4955, 13.891997], [11.283599, 1.4955, 18.488697], [14.690085, 1.4955, 23.083772], [8.66548, 0.0, 18.472857], [12.071082, 0.0, 23.057745], [15.478789, 0.0, 27.657588], [15.933442, 1.4955, 18.468546], [19.336259, 1.4955, 23.057745], [8.20321, 1.4955, 27.658897], [10.145765, 0.0, 15.659738], [13.599108, 0.0, 20.230203], [17.00575, 0.0, 24.828476], [17.47037, 1.4955, 15.639373], [6.333931, 1.4955, 20.230203], [9.741837, 1.4955, 24.832078], [13.620488, 0.0, 16.732025], [17.020749, 0.0, 21.316239], [5.89084, 0.0, 25.912245], [6.350493, 1.4955, 16.723046], [9.755572, 1.4955, 21.316239], [13.1618, 1.4955, 25.914053]]}}, "run_times": ["r²SCAN relaxation of a strained layer in the DFT code, 2 runs (20 atoms): 39 to 56 s each on 16 vCPUs (Intel Xeon).", "r²SCAN bands and permittivity of a strained layer in the DFT code, 2 runs (20 atoms): 48 to 58 s each on 16 vCPUs (AMD EPYC, Intel Xeon).", "r²SCAN, HSE06, dielectric-dependent hybrid and spin–orbit levels of a strained layer in the DFT code, 2 runs (20 atoms): 62 to 89 s each on 16 vCPUs (AMD EPYC, Intel Xeon).", "r²SCAN relaxation of the superlattice (120 atoms): 93 s on 16 vCPUs (Intel Xeon)."]}